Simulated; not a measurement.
{"formula": "Fe3Ni12Pd", "space_group": "P4/mmm", "property": "relaxed structure and formation energy", "method": {"name": "r²SCAN", "program": "dft", "known_error": "On magnetic metals in our tests, it missed measured formation enthalpies by 0.08 eV per atom and volumes by 2% on average. Its competing phases and elements may have used any of our builds. Put on one zero, their energies agreed within 0.13 meV per atom in nine of ten, but about one magnetic run in fifty ended in another state."}, "notes": ["A learned potential took the relaxation's first steps, and DFT finished it. No distortion of lower symmetry was looked for, except any that an order of spins or orbitals brings, so the crystal may be unstable against one.", "The hull is built from a list of measured and predicted phases of these elements, in the same method. Most of those were relaxed by a learned potential and then loosely by DFT, which in a few left the potential's cell as it was.", "In our tests the cohesive energies of 22 transition metals missed by 0.4 eV per atom on average, and a compound carries its elements' errors in proportion.", "The states at the Fermi level are averaged over about 0.1 eV.", "A label such as Fe1 counts that element's sites, in the structure's order.", "The formation energy is relative to ferromagnetic bcc Fe, ferromagnetic fcc Ni and fcc Pd (ferromagnetic in r²SCAN, unlike the real metal; the moments lower that metal by about 10 meV per Pd atom).", "Our list of phases has no other structure of this formula, so none was compared.", "r²SCAN puts the magnetic metals Cr, Fe and Co too low in energy beside many of their compounds, so one that has been made can seem unstable, most of all where that element is among its competing phases. In our tests, the formation energies of CoSb, Co₂P, Zr₂Co, HfCo₂, FeGe, FeSi and Cr₃Si lay about 0.1 to 0.2 eV per atom above measured ones, but those of Pt's alloys with Cr or Fe (CrPt₃, FePt, FePt₃ and Fe₃Pt) lay about as far below.", "r²SCAN can give a metal moments that are too large, or that the real one lacks, and can choose the wrong order."], "structure": {"cell": {"a": 3.543, "c": 14.113}, "sites": [["Fe", "1a", 0, 0, 0], ["Fe", "2g", 0, 0, 0.2479], ["Ni", "1c", 0.5, 0.5, 0], ["Ni", "1d", 0.5, 0.5, 0.5], ["Ni", "2h", 0.5, 0.5, 0.2461], ["Ni", "4i", 0, 0.5, 0.1232], ["Ni", "4i", 0, 0.5, 0.3681], ["Pd", "1b", 0, 0, 0.5]], "relaxed_in": "r²SCAN", "before_relaxation": {"source": "a calculated one from the Alexandria database", "space_group": "P4/mmm", "cell": {"a": 3.57, "c": 14.277}, "sites": [["Fe", "1a", 0, 0, 0], ["Fe", "2g", 0, 0, 0.2476], ["Ni", "1c", 0.5, 0.5, 0], ["Ni", "1d", 0.5, 0.5, 0.5], ["Ni", "2h", 0.5, 0.5, 0.2457], ["Ni", "4i", 0, 0.5, 0.123], ["Ni", "4i", 0, 0.5, 0.3676], ["Pd", "1b", 0, 0, 0.5]]}}, "values": {"formation_energy_eV_per_atom": -0.086, "energy_above_hull_meV_per_atom": 18, "cohesive_energy_eV_per_atom": 4.71, "band_gap_eV": 0.0, "states_at_fermi_level_per_eV_per_atom": 0.66, "unenhanced_sommerfeld_coefficient_mJ_per_K2_per_mol_of_atoms": 1.55, "density_g_per_cm3": 9.17, "volume_Å3_per_atom": 11.08, "magnetic_order": "ferromagnetic", "kind_of_order_is_decided_in_this_method": true, "net_moment_μB_per_formula_unit": 18.27, "dimensions_of_bonding": 3, "is_polar": false, "nearest_neighbours_Å": {"Fe–Ni": 2.45, "Ni–Ni": 2.47, "Ni–Pd": 2.51}, "neighbours": {"Fe1 and Fe2": "12 Ni at 2.45 to 2.51 Å [cuboctahedron]", "Ni1, Ni3 and Ni4": "8 Ni at 2.47 to 2.51 Å and 4 Fe at 2.48 to 2.51 Å [cuboctahedron]", "Ni2": "4 Pd at 2.51 Å and 8 Ni at 2.57 Å [cuboctahedron]", "Ni5": "2 Fe at 2.45 Å, 8 Ni (2 at 2.47, 4 at 2.51 and 2 at 2.57 Å) and 2 Pd at 2.57 Å [cuboctahedron]", "Pd": "12 Ni (4 at 2.51 and 8 at 2.57 Å) [cuboctahedron]"}, "shortest_distances_of_other_pairs_Å": {"Fe–Fe": 3.5, "Pd–Pd": 3.54, "Fe–Pd": 3.56}, "lowest_mixture_of_other_formulas": [{"formula": "FeNi3", "space_group": "Pm-3m", "share_of_atoms": 0.512, "formation_energy_eV_per_atom": -0.13, "structure_is_from": "the Materials Project"}, {"formula": "FeNi8", "space_group": "I4/mmm", "share_of_atoms": 0.394, "formation_energy_eV_per_atom": -0.06, "structure_is_from": "Alexandria"}, {"formula": "FeNiPd4", "space_group": "Cmmm", "share_of_atoms": 0.094, "formation_energy_eV_per_atom": -0.137, "structure_is_by_analogy": true}], "energy_above_that_mixture_meV_per_atom": 18}, "run_times": {"relaxation_and_ground_state": ["The learned potential PET-OMat, first guess at the structure, which DFT may not use (16 atoms): 9 s on 4 vCPUs (AMD EPYC).", "r²SCAN single point, 5 runs (16 atoms): from 21 s (256 k-points, light settings) to 48 s (256 k-points, spin-polarised, light settings) on 4 vCPUs (Intel Xeon), summing to 2.9 min.", "r²SCAN single point, 14 runs (spin-polarised): from 26 s (32 atoms, 128 k-points, light settings) to 1.9 min (64 atoms, 64 k-points, light settings) on 16 vCPUs (Intel Xeon), summing to 14 min.", "r²SCAN relaxation, 2 runs (spin-polarised, 4 steps): 22 s (16 atoms, 256 k-points) and 37 s (32 atoms, 128 k-points) on 16 vCPUs.", "r²SCAN single point with band energies (16 atoms, 1,176 k-points, bands at 141 k-points, spin-polarised): 48 s on 16 vCPUs (AMD EPYC).", "Together these used 4.5 vCPU-hours."]}}